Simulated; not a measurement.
{"formula": "FeSbO2Br", "space_group": "P2_1", "property": "orbital make-up of the electronic states", "method": {"name": "r²SCAN+U+rVV10 (U = 2.5 eV on Fe), with Löwdin's projections of the states", "program": "our DFT code", "known_error": "In our tests on eleven compounds of Cr to Ni, VASP's U, which acts on other orbitals than our DFT code's, gave the d states 1 to 9 points more of the valence edge, in one made the lowest empty state another band's, and moved the d states' centre up by up to 0.4 eV and the anion's p down by up to 0.6 in the five where those were compared, while another choice of orbitals often changes a share by 10 to 60% of itself."}, "notes": ["Our DFT code projects the states on free atoms' orbitals, made orthogonal by Löwdin's method, and our own script averages over energy, so counts and shares are approximate.", "A shell's centre is the mean energy of the middle 80% of its filled states, over all its element's atoms, and its marks are the means around their 10% and 90% points. Its count includes its share of the bonds, so a formally empty shell has one too.", "What a shell has below the lowest energy that is counted, as in the 2s bands of N, O and F, is left out, so its count can be short.", "Energies are from the valence-band top, and states are counted down to −12 eV, or −17 for Sb 5s. A shell may have gaps between its marks, so its centre is a mean and needn't be a level. Weight in a distant band can pull a mark far out, and the centre too.", "The U lowers the filled states of the shell that it acts on and raises the empty ones, so these figures depend on its size.", "The shares of the highest filled and the lowest empty state are means over any states that are degenerate with them. Those within 0.3 eV can differ, since a flatter band nearby can outweigh that state.", "The rest of the states lies in shells that aren't named, such as most elements' outer s, or in no orbital, as between the atoms. Most metals' empty p shells aren't projected on, so their neighbours' counts and shares take in part of that weight.", "These states are calculated without spin–orbit coupling, which would split Br 4p and Sb 5p.", "The remaining notes are on the crystal's structure and ground state.", "In our tests on oxides, the gap in r²SCAN with a U missed measured ones by 0.5 eV on average, and was about as often too wide as too narrow.", "r²SCAN+U+rVV10 can choose the wrong magnetic order, or give one to a crystal that really has none.", "With a U, an order of the d orbitals can distort a crystal far more than it really does."], "caution": "The crystal's structure or ground state is in some doubt; see the notes after the results.", "structure": {"cell": {"a": 6.112, "b": 3.835, "c": 7.529, "beta": 103.96}, "sites": [["Fe", "2a", 0.1582, 0, 0.4225], ["Sb", "2a", 0.1745, 0.9942, 0.8998], ["O", "2a", 0.0202, 0.4911, 0.3604], ["O", "2a", 0.0196, 0.4938, 0.8974], ["Br", "2a", 0.4622, 0.4882, 0.6834]], "relaxed_in": "r²SCAN+U+rVV10 (U = 2.5 eV on Fe)", "starting_structure": "a calculated one from the Alexandria database"}, "values": {"filled_shells": {"Fe 3d": {"electrons_per_atom": 6.2, "centre_eV": -3.97, "lower_mark_eV": -6.1, "upper_mark_eV": -0.9}, "Sb 5s": {"electrons_per_atom": 1.6, "centre_eV": -7.05, "lower_mark_eV": -10.2, "upper_mark_eV": -1.2}, "Sb 5p": {"electrons_per_atom": 1.5, "centre_eV": -4.57, "lower_mark_eV": -6.8, "upper_mark_eV": -1.5}, "O 2p": {"electrons_per_atom": 5.1, "centre_eV": -4.4, "lower_mark_eV": -7.6, "upper_mark_eV": -2.0}, "Br 4p": {"electrons_per_atom": 5.6, "centre_eV": -2.83, "lower_mark_eV": -5.0, "upper_mark_eV": -1.2}}, "shares_within_0.3_eV_of_the_valence_band_top_percent": {"Fe 3d": 49, "Br 4p": 18, "O 2p": 18, "Sb 5s": 7, "Sb 5p": 5, "the rest": 2}, "shares_within_0.3_eV_of_the_conduction_band_bottom_percent": {"Fe 3d": 79, "Sb 5p": 10, "O 2p": 3, "Br 4p": 1, "the rest": 6}, "shares_of_the_highest_filled_state_percent": {"Fe 3d": 52, "O 2p": 21, "Br 4p": 14, "Sb 5p": 6, "Sb 5s": 6, "the rest": 2}, "shares_of_the_lowest_empty_state_percent": {"Fe 3d": 77, "Sb 5p": 11, "O 2p": 3, "Br 4p": 1, "the rest": 8}}, "ground_state": {"method": "r²SCAN+U+rVV10", "program": "our DFT code", "energy_above_hull_meV_per_atom": 50, "magnetic_order": "antiferromagnetic"}, "notes_on_the_results": {"notes": ["The remaining notes are on the crystal's structure and ground state.", "The crystal's structure is within 0.1 Å of space group P2_1/m.", "The crystal's relaxation began in space group P2_1/m with 10 atoms in the primitive cell, and didn't keep that symmetry.", "The electrons with a U may settle in several states, and this is the lowest that a search found in this cell."]}, "run_times": {"this_property": ["Our DFT code, r²SCAN+U+rVV10 single point with density of states (20 atoms, 80 k-points, 640-point k-mesh for the density of states, spin-polarised): 5.0 min on 16 vCPUs (Intel Xeon)."]}}